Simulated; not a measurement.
{"formula": "Ca3Mn2W2O12", "space_group": "P1", "property": "relaxed structure and formation energy", "method": {"name": "r²SCAN+U (U = 1.7 eV on Mn and 3 eV on W)", "program": "dft", "known_error": "On oxides and halides with a U in our tests, it missed measured formation enthalpies by 0.03 eV per atom and volumes by 1% on average. Its competing phases and elements may have used any of our builds. Put on one zero, their energies agreed within 0.13 meV per atom in nine of ten, but about one magnetic run in fifty ended in another state."}, "notes": ["A learned potential took the relaxation's first steps, and DFT finished it. No distortion of lower symmetry was looked for, except any that an order of spins or orbitals brings, so the crystal may be unstable against one.", "The values with spin–orbit coupling rest on a further run, with no atom moved and the spins started along c. All the others leave it out.", "The hull is built from a list of measured and predicted phases of these elements, in the same method. Most of those were relaxed by a learned potential and then loosely by DFT, which in a few left the potential's cell as it was.", "The energies of the metals with a U, and of O₂, F₂ and Cl₂, each have a shift that is fitted to measured formation enthalpies.", "A label such as Ca1 counts that element's sites, in the structure's order.", "The formation energy is relative to fcc Ca, Mn's fitted energy, W's fitted energy and O₂'s fitted energy.", "Our list of phases has no other structure of this formula, so none was compared.", "The relaxed crystal is itself among the listed phases, one from the Materials Project.", "Its gap is called direct or indirect in the zone of the magnetic cell, which is twice as large as the crystal's primitive cell and folds its bands.", "The formation energy isn't corrected for spin–orbit coupling.", "In our tests on oxides, the gap in r²SCAN with a U missed measured ones by 0.5 eV on average, and was about as often too wide as too narrow.", "r²SCAN+U can choose the wrong magnetic order, or give one to a crystal that really has none."], "caution": "Some of these results are doubtful; see the notes after them.", "values": {"formation_energy_eV_per_atom": -2.606, "energy_above_hull_meV_per_atom": 81, "band_gap_eV": 1.32, "gap_is_direct": false, "least_direct_gap_eV": 1.43, "density_g_per_cm3": 5.81, "volume_Å3_per_atom": 11.89, "magnetic_order": "antiferromagnetic", "kind_of_order_is_decided_in_this_method": true, "net_moment_μB_per_formula_unit": 0.0, "band_gap_with_spin_orbit_eV": 1.3, "dimensions_of_bonding": 3, "is_polar": true, "nearest_neighbours_Å": {"W–O": 1.84, "Mn–O": 1.89, "Ca–O": 2.33}, "neighbours": {"Ca1": "8 O at 2.35 to 2.57 Å [1 more O at 3.12 Å]", "Ca2 and Ca3": "8 O at 2.33 to 2.73 Å [2 more O at 3.17 to 3.20 Å]", "Mn1": "6 O (4 at 1.91 to 1.94 and 2 at 2.18 to 2.26 Å) [MnO₆ octahedron, uneven bonds, angles 86 to 94°]", "Mn2": "6 O at 1.89 to 2.29 Å [MnO₆ octahedron, uneven bonds, angles 87 to 96°]", "W1 and W2": "6 O at 1.84 to 2.04 Å [WO₆ octahedron, uneven bonds, angles 84 to 98°]", "O1, O4, O6, O8 and O9": "1 Mn at 1.89 to 1.94 Å, 1 W at 1.92 to 2.04 Å (Mn–O–W 148 to 158°) and 2 Ca at 2.33 to 2.71 Å", "O2 and O3": "1 W at 1.87 to 1.88 Å, 1 Mn at 2.18 to 2.19 Å and 2 Ca at 2.34 to 2.51 Å", "O5": "1 W at 1.87 Å, 1 Mn at 1.96 Å (W–O–Mn 158°) and 2 Ca at 2.65 and 2.73 Å", "O7 and O12": "1 W at 1.84 to 1.86 Å, 1 Mn at 1.93 to 1.94 Å (W–O–Mn 152 to 154°) and 1 Ca at 2.34 to 2.44 Å", "O10 and O11": "1 W at 1.92 to 1.94 Å, 1 Mn at 2.26 to 2.29 Å and 3 Ca at 2.35 to 2.67 Å"}, "shortest_distances_of_other_pairs_Å": {"Ca–Mn": 3.1, "Ca–W": 3.11, "Ca–Ca": 3.64, "Mn–W": 3.68}, "lowest_mixture_of_other_formulas": [{"formula": "CaWO4", "space_group": "I4_1/a", "share_of_atoms": 0.632, "formation_energy_eV_per_atom": -2.815, "structure_is_from": "the Materials Project"}, {"formula": "CaMn2O4", "space_group": "Pbcm", "share_of_atoms": 0.368, "formation_energy_eV_per_atom": -2.469}], "energy_above_that_mixture_meV_per_atom": 81}, "structure": {"cell": {"a": 5.436, "b": 5.552, "c": 7.507, "alpha": 89.34, "beta": 89.68, "gamma": 85.73}, "sites": [["Ca", "1a", 0, 0, 0], ["Ca", "1a", 0.0018, 0.0974, 0.4964], ["Ca", "1a", 0.5217, 0.4954, 0.0015], ["Mn", "1a", 0.0091, 0.5462, 0.2476], ["Mn", "1a", 0.5012, 0.0355, 0.7529], ["W", "1a", 0.0083, 0.549, 0.7375], ["W", "1a", 0.5019, 0.0348, 0.2619], ["O", "1a", 0.0946, 0.5654, 0.0016], ["O", "1a", 0.1717, 0.836, 0.7177], ["O", "1a", 0.2196, 0.8625, 0.2813], ["O", "1a", 0.2858, 0.3212, 0.2893], ["O", "1a", 0.2848, 0.3298, 0.7121], ["O", "1a", 0.4244, 0.0702, 0.9995], ["O", "1a", 0.5845, 0.0178, 0.5021], ["O", "1a", 0.7163, 0.7608, 0.8071], ["O", "1a", 0.7171, 0.76, 0.1983], ["O", "1a", 0.7722, 0.2332, 0.211], ["O", "1a", 0.8126, 0.2851, 0.798], ["O", "1a", 0.9314, 0.5361, 0.4991]], "relaxed_in": "r²SCAN+U (U = 1.7 eV on Mn and 3 eV on W)", "before_relaxation": {"source": "a calculated one from the Materials Project", "space_group": "P1", "cell": {"a": 5.519, "b": 5.644, "c": 7.61, "alpha": 89.46, "beta": 89.81, "gamma": 85.7}, "sites": [["Ca", "1a", 0, 0, 0], ["Ca", "1a", 0.0016, 0.0982, 0.4961], ["Ca", "1a", 0.5214, 0.495, 0.0005], ["Mn", "1a", 0.0083, 0.5484, 0.2501], ["Mn", "1a", 0.4991, 0.0358, 0.7504], ["W", "1a", 0.0063, 0.5492, 0.7409], ["W", "1a", 0.5006, 0.0371, 0.259], ["O", "1a", 0.0962, 0.5689, 0.0013], ["O", "1a", 0.1709, 0.8365, 0.7157], ["O", "1a", 0.2174, 0.8631, 0.2825], ["O", "1a", 0.2855, 0.3231, 0.2897], ["O", "1a", 0.2852, 0.329, 0.7124], ["O", "1a", 0.421, 0.071, 0.9993], ["O", "1a", 0.5882, 0.0195, 0.5014], ["O", "1a", 0.7138, 0.7596, 0.8075], ["O", "1a", 0.7157, 0.7588, 0.1964], ["O", "1a", 0.7731, 0.2332, 0.2088], ["O", "1a", 0.812, 0.2832, 0.8004], ["O", "1a", 0.9286, 0.531, 0.4996]]}}, "notes_on_the_results": {"notes": ["Through its 8 O, Ca1 shares faces with 1 Mn and 1 W, edges with 4 Ca, 2 Mn and 2 W, and corners with 2 Ca, 1 Mn and 1 W. Through its 8 O, Ca2 shares faces with 1 Mn and 1 W, edges with 2 Ca, 2 Mn and 2 W, and corners with 4 Ca, 1 Mn and 1 W. Through its 8 O, Ca3 shares faces with 1 Mn and 1 W, edges with 2 Ca, 2 Mn and 2 W, and corners with 6 Ca, 1 Mn and 1 W. Through its 6 O, Mn1 shares faces with 2 Ca, edges with 2 Ca, and corners with 2 Ca and 6 W. Through its 6 O, Mn2 shares a face with 1 Ca, edges with 4 Ca, and corners with 1 Ca and 6 W. Through its 6 O, W1 shares faces with 2 Ca, edges with 2 Ca, and corners with 2 Ca and 6 Mn. Through its 6 O, W2 shares a face with 1 Ca, edges with 4 Ca, and corners with 1 Ca and 6 Mn.", "In rougher runs, whose k-points may differ, another magnetic order lies only 1.9 meV per Mn above the one that is given, and has a gap in r²SCAN+U that is about 0.6 eV narrower.", "Occupations of the d shells' natural orbitals, out of 1 for each spin, with U = 1.7 eV on Mn and 3 eV on W: Mn1, majority 0.99 × 3, 0.98, 0.43 and minority 0.24, 0.14, 0.10, 0.08, 0.07; Mn2, majority 0.99 × 3, 0.97, 0.43 and minority 0.24, 0.14, 0.10, 0.08, 0.07; W1, 0.40, 0.39, 0.36, 0.34 × 2 in both spins; W2, 0.40, 0.39, 0.35 × 2, 0.34 in both spins.", "The electrons with a U may settle in several states, and this is the lowest that a search found in this cell."]}, "run_times": {"relaxation_and_ground_state": ["The learned potential PET-OMat, first guess at the structure, which DFT may not use (19 atoms): 11 s on 4 vCPUs (Intel Xeon).", "r²SCAN+U single point, 3 runs (19 atoms, spin-polarised): from 57 s (36 k-points) to 2.5 min (192 k-points) on 4 vCPUs (Intel Xeon), summing to 4.8 min.", "r²SCAN+U single point, 26 runs (spin-polarised): from 13 s (38 atoms, 12 k-points, light settings) to 1.8 min (38 atoms, 96 k-points) on 16 vCPUs (AMD EPYC), summing to 18 min.", "r²SCAN+U search for the lowest filling of the orbitals, 2 runs (spin-polarised, light settings): 38 s (19 atoms, 12 k-points) and 46 s (38 atoms, 6 k-points) on 4 vCPUs.", "r²SCAN+U relaxation (19 atoms, 90 k-points, spin-polarised, 7 steps): 61 s on 16 vCPUs (Intel Xeon).", "r²SCAN+U single point with band energies, 3 runs (38 atoms, 96 k-points, spin-polarised): from 2.2 min (bands at 45 k-points) to 3.4 min (bands at 108 k-points) on 16 vCPUs (AMD EPYC), summing to 8.3 min.", "r²SCAN+U single point with band energies (38 atoms, 18 k-points, bands at 13 k-points, spin-polarised): 90 s on 4 vCPUs (AMD EPYC).", "r²SCAN+U+SOC single point with band energies (38 atoms, 18 k-points, bands at 13 k-points): 1.8 min on 16 vCPUs (AMD EPYC).", "Together these used 8.3 vCPU-hours."]}}